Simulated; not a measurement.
{"formula": "Y2Mn17C2", "space_group": "P1", "property": "electric field gradients and quadrupole couplings", "method": {"name": "r²SCAN", "program": "dft", "known_error": "In our tests on 74 crystals, none a known magnet or with a U, 83 quadrupole couplings lay typically 10% from the measured ones, but small ones can be far off, and in four salts with nearly degenerate d orbitals Fe's Mössbauer splittings were mostly 1.6 to 3 times too large."}, "notes": ["The gradients are for atoms at rest. Vzz is the tensor's principal value of largest size. A coupling is the size of eQVzz/h, for the isotope's tabulated quadrupole moment Q (Stone, IAEA, INDC(NDS)-0833, 2021). A site's number counts its element's sites in the structure's order.", "The gradients are those of the magnetic state, whose order, uneven filling of the orbitals or slight distortion can give a site a gradient or an asymmetry that the structure's symmetry forbids. Where it makes a site's atoms differ, the largest is given. An NQR line leaves out the hyperfine field of that order, which would split it.", "The remaining notes are on the crystal's structure and ground state.", "r²SCAN can give a metal moments that are too large, or that the real one lacks, and can choose the wrong order.", "r²SCAN's large moments on Mn made several metals' volumes over 5% too large in our tests."], "caution": "Some of these results are doubtful; see the notes after them.", "values": {"sites": {"Y1": {"Vzz_1e21_V_per_m2": -6.36, "asymmetry": 0.85}, "Y2": {"Vzz_1e21_V_per_m2": -6.71, "asymmetry": 1.0}, "Mn1": {"Vzz_1e21_V_per_m2": -3.6, "asymmetry": 0.85, "Vzz_axis": "at 36° to its shortest bond (to Mn)", "isotope": "55Mn", "quadrupole_coupling_size_MHz": 28.7, "highest_NQR_line_MHz": 7.78}, "Mn2": {"Vzz_1e21_V_per_m2": 6.42, "asymmetry": 0.77, "Vzz_axis": "at 88° to its shortest bond (to C)", "isotope": "55Mn", "quadrupole_coupling_size_MHz": 51.2, "highest_NQR_line_MHz": 14.1}, "Mn3": {"Vzz_1e21_V_per_m2": -1.81, "asymmetry": 0.93, "Vzz_axis": "at 52° to its shortest bond (to Mn)", "isotope": "55Mn", "quadrupole_coupling_size_MHz": 14.4, "highest_NQR_line_MHz": 3.87}, "Mn4": {"Vzz_1e21_V_per_m2": -3.57, "asymmetry": 0.59, "Vzz_axis": "at 31° to its shortest bond (to Mn)", "isotope": "55Mn", "quadrupole_coupling_size_MHz": 28.5, "highest_NQR_line_MHz": 8.08}, "Mn5": {"Vzz_1e21_V_per_m2": 5.29, "asymmetry": 0.98, "isotope": "55Mn", "quadrupole_coupling_size_MHz": 42.2, "highest_NQR_line_MHz": 11.2}, "Mn6": {"Vzz_1e21_V_per_m2": 5.82, "asymmetry": 0.91, "Vzz_axis": "at 88° to its shortest bond (to C)", "isotope": "55Mn", "quadrupole_coupling_size_MHz": 46.4, "highest_NQR_line_MHz": 12.5}, "Mn7": {"Vzz_1e21_V_per_m2": -2.17, "asymmetry": 0.17, "Vzz_axis": "towards a neighbouring Mn", "isotope": "55Mn", "quadrupole_coupling_size_MHz": 17.3, "highest_NQR_line_MHz": 5.16}, "Mn8": {"Vzz_1e21_V_per_m2": -5.21, "asymmetry": 0.96, "Vzz_axis": "towards a neighbouring C", "isotope": "55Mn", "quadrupole_coupling_size_MHz": 41.6, "highest_NQR_line_MHz": 11.1}, "Mn9": {"Vzz_1e21_V_per_m2": 2.12, "asymmetry": 0.59, "Vzz_axis": "towards a neighbouring Mn", "isotope": "55Mn", "quadrupole_coupling_size_MHz": 17.0, "highest_NQR_line_MHz": 4.8}, "Mn10": {"Vzz_1e21_V_per_m2": 6.29, "asymmetry": 0.97, "Vzz_axis": "at 87° to its shortest bond (to C)", "isotope": "55Mn", "quadrupole_coupling_size_MHz": 50.2, "highest_NQR_line_MHz": 13.3}, "Mn11": {"Vzz_1e21_V_per_m2": -3.63, "asymmetry": 0.22, "Vzz_axis": "towards a neighbouring C", "isotope": "55Mn", "quadrupole_coupling_size_MHz": 29.0, "highest_NQR_line_MHz": 8.61}, "Mn12": {"Vzz_1e21_V_per_m2": 3.29, "asymmetry": 0.33, "Vzz_axis": "at 80° to its shortest bond (to Mn)", "isotope": "55Mn", "quadrupole_coupling_size_MHz": 26.2, "highest_NQR_line_MHz": 7.71}, "Mn13": {"Vzz_1e21_V_per_m2": -2.02, "asymmetry": 0.8, "Vzz_axis": "at 70° to its shortest bond (to Mn)", "isotope": "55Mn", "quadrupole_coupling_size_MHz": 16.1, "highest_NQR_line_MHz": 4.4}, "Mn14": {"Vzz_1e21_V_per_m2": 2.53, "asymmetry": 0.83, "Vzz_axis": "at 15° to its shortest bond (to Mn)", "isotope": "55Mn", "quadrupole_coupling_size_MHz": 20.2, "highest_NQR_line_MHz": 5.49}, "Mn15": {"Vzz_1e21_V_per_m2": 6.18, "asymmetry": 0.91, "Vzz_axis": "at 84° to its shortest bond (to C)", "isotope": "55Mn", "quadrupole_coupling_size_MHz": 49.3, "highest_NQR_line_MHz": 13.2}, "Mn16": {"Vzz_1e21_V_per_m2": -3.68, "asymmetry": 0.42, "Vzz_axis": "towards a neighbouring C", "isotope": "55Mn", "quadrupole_coupling_size_MHz": 29.4, "highest_NQR_line_MHz": 8.53}, "Mn17": {"Vzz_1e21_V_per_m2": 2.13, "asymmetry": 0.85, "Vzz_axis": "at 75° to its shortest bond (to Mn)", "isotope": "55Mn", "quadrupole_coupling_size_MHz": 17.0, "highest_NQR_line_MHz": 4.61}, "C1": {"Vzz_1e21_V_per_m2": 1.0, "asymmetry": 0.5}, "C2": {"Vzz_1e21_V_per_m2": -0.96, "asymmetry": 0.93}}}, "structure": {"cell": {"a": 6.783, "b": 6.786, "c": 6.827, "alpha": 82.88, "beta": 82.93, "gamma": 82.55}, "sites": [["Y", "1a", 0, 0, 0], ["Y", "1a", 0.3266, 0.3244, 0.3114], ["Mn", "1a", 0.0194, 0.0067, 0.5147], ["Mn", "1a", 0.0204, 0.5198, 0.996], ["Mn", "1a", 0.1748, 0.6512, 0.648], ["Mn", "1a", 0.3161, 0.3016, 0.8183], ["Mn", "1a", 0.3192, 0.8062, 0.3128], ["Mn", "1a", 0.3802, 0.6747, 0.9441], ["Mn", "1a", 0.3828, 0.9483, 0.6593], ["Mn", "1a", 0.5382, 0.9986, 0.0006], ["Mn", "1a", 0.5694, 0.5534, 0.573], ["Mn", "1a", 0.6558, 0.9527, 0.378], ["Mn", "1a", 0.6598, 0.3812, 0.9552], ["Mn", "1a", 0.6683, 0.6493, 0.1711], ["Mn", "1a", 0.6756, 0.1629, 0.6646], ["Mn", "1a", 0.7674, 0.7533, 0.7457], ["Mn", "1a", 0.8239, 0.3013, 0.3194], ["Mn", "1a", 0.9486, 0.6658, 0.3706], ["Mn", "1a", 0.9675, 0.362, 0.6593], ["C", "1a", 0.1665, 0.6631, 0.1525], ["C", "1a", 0.6666, 0.1601, 0.1637]], "relaxed_in": "r²SCAN", "starting_structure": "a calculated one from the Alexandria database"}, "ground_state": {"method": "r²SCAN", "program": "dft", "energy_above_hull_meV_per_atom": 29, "magnetic_order": "ferrimagnetic"}, "notes_on_the_results": {"notes": ["By Löwdin's projections, Mn10's d orbitals hold 5.78 electrons, and dxy + dx²−y² − (dxz + dyz)/2 − dz² is +0.16, with z along the axis of Vzz; Mn15's d orbitals hold 5.65 electrons, and dxy + dx²−y² − (dxz + dyz)/2 − dz² is +0.08, with z along the axis of Vzz; Mn2's d orbitals hold 5.66 electrons, and dxy + dx²−y² − (dxz + dyz)/2 − dz² is +0.10, with z along the axis of Vzz. These counts move charge from anions to cations, so they compare only between sites with like neighbours, and to about 0.03 electron. A positive imbalance makes Vzz more positive, but uneven p orbitals, which aren't counted, often outweigh it.", "At Y1, Y2, C1 and C2, a coarser mesh of k-points may change the gradient by up to a quarter, or by 0.04 × 10²¹ V/m² where it is small.", "Where the asymmetry is near 1, Vzz's sign and axis say little.", "The remaining notes are on the crystal's structure and ground state.", "The crystal's relaxation began in space group C2/m with 21 atoms in the primitive cell, and didn't keep that symmetry.", "A non-collinear magnetic order, of which none was calculated, is likely to be lower."]}, "run_times": {"this_property": ["r²SCAN single point with electric field gradients, 2 runs (21 atoms, spin-polarised): 13 min (320 k-points) and 66 min (686 k-points) on 16 vCPUs (Intel Xeon).", "r²SCAN single point (21 atoms, 288 k-points, spin-polarised): 4.2 min on 16 vCPUs (AMD EPYC).", "Together these used 22 vCPU-hours."]}}